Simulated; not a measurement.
{"material": "amorphous AlInO₃ on GaN", "family": "amorphous insulators on GaN and silicon carbide", "design": {"channel": "GaN", "host": "Al", "guest": "In", "share": 0.5, "nitrogen": 0}, "what": "one cell of amorphous AlInO₃", "formula": "Al24In24O72", "method": "Quenched from the melt with the learned potential PET-MAD, which also gave the vibrations, and relaxed with its cell in r²SCAN (our DFT code). The gap with vibrations is from one snapshot, so its difference from the gap at rest is noisy. A gap is at Γ. It passes over one filled level for every 20 anions, and up to as many empty ones that are spread over fewer than ten atoms. The optical permittivity is from r²SCAN in VASP.", "check_against_measurements": {"summary": "Barriers for holes were compared with 18 photoemission values from three groups, mostly of simple oxides on GaN. A change of insulator within one group's values was 0.63 eV off, against 1.03 eV for predicting no change, but among the metal oxides alone it was hardly better than predicting no change. Barriers for electrons failed the same check (1.6 eV off, no better than no change), and oxynitrides, the interface's own dipole and the other properties are unchecked.", "properties": {"barrier for holes": {"bar": "missed, with an error in a change of 0.63 eV, where 0.5 was allowed and predicting no change gives 1.03", "least_change_taken_as_resolved": "0.65 eV"}}, "failed": {"barrier for electrons": "an error in a change of 1.63 eV, against a bar of 0.50 and 1.60 for predicting no change"}}, "known_limit": "Against 12 measured cases on GaN and SiC, ten of this method's conduction edges were within about 0.8 eV, as often high as low. MgO's was about 3 eV too low, and that of an oxide of Al and Ti 1.5 eV too high. So a change in the barrier for electrons between insulators was no better than predicting none.", "caveats": ["By our own rule, a cell is partly crystallised if its cations' strongest Bragg peak is over half a perfect crystal's. Glassy ones have 0.15 to 0.4 of it, and some lie between.", "The hybrid's gaps of these glasses can miss those of real films by about 2 eV either way. Silica's is 9.9 eV against a measured 8.9 (Afanas'ev and Stesmans, 2000), and MgO's barriers on GaN are 2.3 eV for holes and 0.1 for electrons, against a measured 1.2 and 2.8 (Supardan and colleagues, 2019)."], "quench_ps": 14.1, "partly_crystallised": false, "density_g_cm3": 4.808, "optical_permittivity_zz": 3.344, "gap_ev": {"r2scan": 2.204, "hse06": 3.264, "dielectric_dependent_pbe0": 4.471, "dielectric_dependent_pbe0_with_vibrations": 4.284}, "cations": {"Al": {"anions_around": 4.167, "median_bond_angstrom": 1.772}, "In": {"anions_around": 5.125, "median_bond_angstrom": 2.122}}, "largest_force_left_ev_angstrom": 0.039, "structure_from_learned_potential": {"lattice_angstrom": [[11.656, 0.0, 0.0], [0.0, 11.656, 0.0], [0.0, 0.0, 11.656]], "sites_fractional": [["O", 0.8583, 0.2736, 0.8055], ["Al", 0.5248, 0.8355, 0.2701], ["O", 0.4223, 0.4318, 0.9034], ["O", 0.4558, 0.7167, 0.0059], ["Al", 0.8901, 0.9403, 0.5855], ["O", 0.4205, 0.7512, 0.3436], ["Al", 0.4283, 0.6045, 0.3724], ["In", 0.5774, 0.2254, 0.1377], ["O", 0.1943, 0.1339, 0.5615], ["Al", 0.6516, 0.8368, 0.5101], ["O", 0.9063, 0.5, 0.7117], ["O", 0.3058, 0.9544, 0.018], ["O", 0.7461, 0.8971, 0.6106], ["In", 0.0862, 0.1307, 0.1439], ["O", 0.4609, 0.3956, 0.1404], ["O", 0.9877, 0.8114, 0.2412], ["O", 0.2593, 0.2333, 0.9823], ["O", 0.9123, 0.6041, 0.4971], ["In", 0.1449, 0.0106, 0.689], ["In", 0.5192, 0.0707, 0.3628], ["O", 0.8, 0.656, 0.9394], ["O", 0.7688, 0.8978, 0.0576], ["O", 0.5822, 0.9079, 0.3965], ["O", 0.7246, 0.7289, 0.4326], ["O", 0.039, 0.0696, 0.3187], ["Al", 0.7592, 0.6078, 0.5132], ["In", 0.3784, 0.0984, 0.9217], ["O", 0.3972, 0.7011, 0.7516], ["Al", 0.006, 0.5512, 0.6046], ["Al", 0.9608, 0.9401, 0.3171], ["O", 0.1981, 0.6542, 0.9019], ["In", 0.4436, 0.8301, 0.8682], ["O", 0.6914, 0.2554, 0.492], ["Al", 0.639, 0.3731, 0.3985], ["In", 0.3442, 0.5835, 0.9778], ["O", 0.6634, 0.556, 0.0764], ["O", 0.2767, 0.1257, 0.7729], ["Al", 0.17, 0.9244, 0.955], ["O", 0.2522, 0.1067, 0.2001], ["In", 0.0956, 0.4596, 0.1157], ["O", 0.4637, 0.21, 0.279], ["O", 0.6237, 0.7983, 0.8481], ["O", 0.5217, 0.2772, 0.7076], ["In", 0.3818, 0.8518, 0.4889], ["O", 0.4977, 0.3779, 0.4543], ["In", 0.8954, 0.4814, 0.3431], ["O", 0.6645, 0.3603, 0.2446], ["Al", 0.0886, 0.6819, 0.005], ["O", 0.0994, 0.3564, 0.7479], ["Al", 0.6184, 0.1981, 0.6174], ["In", 0.8513, 0.2667, 0.1396], ["O", 0.8121, 0.9381, 0.2937], ["O", 0.4258, 0.5944, 0.5249], ["O", 0.6599, 0.0942, 0.224], ["O", 0.9499, 0.886, 0.4568], ["In", 0.7589, 0.576, 0.7911], ["Al", 0.3697, 0.3408, 0.0177], ["O", 0.8377, 0.4086, 0.0193], ["O", 0.2355, 0.8458, 0.5877], ["O", 0.8883, 0.3012, 0.3128], ["O", 0.1458, 0.6941, 0.3831], ["O", 0.6363, 0.7737, 0.1947], ["Al", 0.7647, 0.0049, 0.1679], ["In", 0.1354, 0.2237, 0.8621], ["O", 0.9619, 0.3241, 0.5691], ["O", 0.0233, 0.1279, 0.7634], ["O", 0.8395, 0.9992, 0.8277], ["In", 0.9188, 0.9547, 0.9775], ["In", 0.8017, 0.7568, 0.2676], ["O", 0.2185, 0.2851, 0.3839], ["Al", 0.8661, 0.1257, 0.7441], ["Al", 0.5867, 0.4806, 0.1799], ["Al", 0.763, 0.3258, 0.917], ["O", 0.0781, 0.6681, 0.6609], ["O", 0.7395, 0.4776, 0.4419], ["O", 0.504, 0.503, 0.6934], ["O", 0.9884, 0.5717, 0.024], ["O", 0.261, 0.4477, 0.0594], ["O", 0.6792, 0.6302, 0.6416], ["O", 0.5258, 0.7957, 0.5863], ["Al", 0.5264, 0.3996, 0.7993], ["In", 0.6699, 0.9582, 0.778], ["O", 0.0301, 0.2906, 0.095], ["Al", 0.5071, 0.6532, 0.6483], ["In", 0.37, 0.3521, 0.3116], ["O", 0.1193, 0.4929, 0.5201], ["O", 0.4931, 0.9944, 0.8295], ["O", 0.0547, 0.828, 0.9828], ["In", 0.3707, 0.1804, 0.6295], ["O", 0.2118, 0.8826, 0.2376], ["O", 0.7077, 0.1268, 0.7133], ["O", 0.457, 0.9519, 0.207], ["O", 0.5142, 0.111, 0.5499], ["O", 0.32, 0.3522, 0.6069], ["O", 0.3532, 0.0096, 0.421], ["O", 0.0107, 0.8959, 0.664], ["O", 0.8879, 0.0908, 0.5861], ["Al", 0.4321, 0.445, 0.5724], ["Al", 0.9523, 0.355, 0.7194], ["Al", 0.1323, 0.7595, 0.243], ["In", 0.2201, 0.7312, 0.7415], ["O", 0.2213, 0.896, 0.8166], ["O", 0.7199, 0.223, 0.0181], ["O", 0.1649, 0.6625, 0.1339], ["O", 0.8446, 0.592, 0.2104], ["O", 0.4744, 0.2237, 0.995], ["O", 0.5439, 0.5479, 0.3035], ["O", 0.0648, 0.4823, 0.2891], ["Al", 0.1633, 0.5427, 0.3844], ["Al", 0.8298, 0.5553, 0.0563], ["O", 0.8943, 0.0821, 0.1228], ["O", 0.0851, 0.049, 0.9795], ["Al", 0.313, 0.9685, 0.1733], ["In", 0.1505, 0.3185, 0.5572], ["In", 0.0765, 0.7834, 0.5242], ["In", 0.6485, 0.7351, 0.0189], ["In", 0.2101, 0.1044, 0.3787], ["In", 0.866, 0.2159, 0.4645], ["O", 0.3058, 0.5185, 0.3415], ["O", 0.6721, 0.4207, 0.8408]]}, "structure_after_r2scan": {"lattice_angstrom": [[11.576, 0.011, 0.419], [0.011, 11.921, -0.15], [0.419, -0.15, 11.416]], "sites_fractional": [["O", 0.8531, 0.2741, 0.799], ["Al", 0.5199, 0.8336, 0.2666], ["O", 0.4223, 0.4316, 0.9062], ["O", 0.4473, 0.7091, 0.0126], ["Al", 0.8938, 0.9436, 0.5938], ["O", 0.4146, 0.7521, 0.3467], ["Al", 0.4248, 0.6087, 0.3731], ["In", 0.5682, 0.2168, 0.1339], ["O", 0.1906, 0.1397, 0.5674], ["Al", 0.6569, 0.8421, 0.5037], ["O", 0.9086, 0.4974, 0.7103], ["O", 0.3076, 0.9412, 0.0181], ["O", 0.7456, 0.902, 0.6083], ["In", 0.0792, 0.1369, 0.1488], ["O", 0.464, 0.385, 0.1429], ["O", 0.9882, 0.8196, 0.2373], ["O", 0.2553, 0.2369, 0.9854], ["O", 0.9103, 0.6054, 0.4968], ["In", 0.1442, 0.0135, 0.6976], ["In", 0.5203, 0.0709, 0.3629], ["O", 0.8002, 0.6521, 0.9349], ["O", 0.7984, 0.8963, 0.0869], ["O", 0.5765, 0.9056, 0.3944], ["O", 0.7322, 0.7344, 0.4225], ["O", 0.0259, 0.0834, 0.3355], ["Al", 0.7569, 0.616, 0.5042], ["In", 0.3693, 0.099, 0.9204], ["O", 0.4013, 0.7028, 0.7592], ["Al", 0.0036, 0.5601, 0.6018], ["Al", 0.9638, 0.9438, 0.326], ["O", 0.1972, 0.6388, 0.8899], ["In", 0.4375, 0.8311, 0.8818], ["O", 0.7094, 0.2519, 0.4917], ["Al", 0.6572, 0.3625, 0.401], ["In", 0.3347, 0.5821, 0.9816], ["O", 0.6632, 0.5427, 0.0691], ["O", 0.273, 0.1257, 0.7739], ["Al", 0.1713, 0.9154, 0.9581], ["O", 0.2431, 0.0981, 0.198], ["In", 0.0882, 0.4476, 0.0979], ["O", 0.448, 0.1992, 0.2792], ["O", 0.6214, 0.8063, 0.864], ["O", 0.5219, 0.2786, 0.704], ["In", 0.3933, 0.8618, 0.4956], ["O", 0.5089, 0.3745, 0.4489], ["In", 0.8955, 0.4879, 0.3358], ["O", 0.668, 0.3547, 0.2408], ["Al", 0.0875, 0.6802, 0.9985], ["O", 0.0945, 0.3498, 0.7516], ["Al", 0.6262, 0.1949, 0.6177], ["In", 0.8396, 0.2737, 0.1371], ["O", 0.814, 0.9536, 0.3158], ["O", 0.4282, 0.5921, 0.5274], ["O", 0.6562, 0.0957, 0.225], ["O", 0.9617, 0.8866, 0.4627], ["In", 0.7557, 0.5742, 0.7846], ["Al", 0.3695, 0.3392, 0.0196], ["O", 0.842, 0.4085, 0.0117], ["O", 0.2388, 0.8403, 0.5877], ["O", 0.8889, 0.3092, 0.3078], ["O", 0.1378, 0.6891, 0.3756], ["O", 0.6359, 0.7716, 0.1879], ["Al", 0.7766, 0.0134, 0.1855], ["In", 0.1226, 0.2289, 0.8756], ["O", 0.9683, 0.3151, 0.564], ["O", 0.0161, 0.12, 0.7895], ["O", 0.8281, 0.0016, 0.8345], ["In", 0.9242, 0.9565, 0.9688], ["In", 0.8062, 0.77, 0.2448], ["O", 0.2158, 0.2853, 0.3801], ["Al", 0.862, 0.1266, 0.7506], ["Al", 0.5873, 0.4711, 0.1798], ["Al", 0.7579, 0.3319, 0.9141], ["O", 0.0766, 0.672, 0.6614], ["O", 0.7355, 0.4835, 0.4385], ["O", 0.5083, 0.503, 0.6906], ["O", 0.9916, 0.5687, 0.0198], ["O", 0.2624, 0.4471, 0.0727], ["O", 0.6781, 0.6369, 0.642], ["O", 0.5303, 0.7933, 0.5849], ["Al", 0.5279, 0.4005, 0.7939], ["In", 0.6631, 0.9604, 0.7812], ["O", 0.0291, 0.2836, 0.0679], ["Al", 0.5097, 0.6536, 0.6477], ["In", 0.3751, 0.3531, 0.3178], ["O", 0.116, 0.4928, 0.5154], ["O", 0.4853, 0.9899, 0.8272], ["O", 0.0531, 0.8209, 0.973], ["In", 0.3705, 0.1833, 0.6258], ["O", 0.205, 0.887, 0.2568], ["O", 0.704, 0.1261, 0.7193], ["O", 0.4527, 0.9461, 0.2055], ["O", 0.5231, 0.1119, 0.548], ["O", 0.3241, 0.3529, 0.6019], ["O", 0.353, 0.0166, 0.4341], ["O", 0.0105, 0.8999, 0.6733], ["O", 0.8972, 0.0906, 0.5923], ["Al", 0.4383, 0.4463, 0.5702], ["Al", 0.951, 0.3549, 0.7142], ["Al", 0.1315, 0.7625, 0.2418], ["In", 0.2241, 0.7296, 0.7378], ["O", 0.2273, 0.8939, 0.8142], ["O", 0.7147, 0.2298, 0.0145], ["O", 0.173, 0.6785, 0.1195], ["O", 0.8408, 0.5962, 0.2049], ["O", 0.4705, 0.2191, 0.9906], ["O", 0.5413, 0.5546, 0.2951], ["O", 0.0671, 0.4838, 0.2763], ["Al", 0.1605, 0.542, 0.3753], ["Al", 0.8299, 0.5535, 0.0505], ["O", 0.8931, 0.1002, 0.1301], ["O", 0.0895, 0.0372, 0.9919], ["Al", 0.3088, 0.9625, 0.1763], ["In", 0.1542, 0.3239, 0.5585], ["In", 0.083, 0.7858, 0.5266], ["In", 0.6338, 0.7125, 0.0169], ["In", 0.2125, 0.108, 0.3825], ["In", 0.8915, 0.2027, 0.4526], ["O", 0.308, 0.5178, 0.3442], ["O", 0.6711, 0.4222, 0.8363]]}, "run_times": ["r²SCAN and HSE06 on the channel's crystal in our DFT code (4 atoms): 11 s on 16 vCPUs (Intel Xeon).", "melt, quench and vibrations of the glass with PET-MAD, 6 runs (120 atoms): 2,174 to 2,295 s each on 4 vCPUs (AMD EPYC).", "r²SCAN relaxation of the glass in our DFT code, 6 runs (120 atoms): 170 to 419 s each on 16 vCPUs (AMD EPYC).", "levels of the glass in our DFT code, once with HSE06 and twice with dielectric-dependent PBE0, 6 runs (120 atoms): 229 to 1,164 s each on 16 vCPUs (AMD EPYC, Intel Xeon).", "melt and quench of the insulator on the channel with PET-MAD, 10 runs (302 atoms): 689 to 1,858 s each on 16 vCPUs (AMD EPYC, Intel Xeon).", "r²SCAN relaxation of the stack in our DFT code, 10 runs (392 atoms): 281 to 630 s each on 16 vCPUs (AMD EPYC, Intel Xeon)."]}